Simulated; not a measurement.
{"formula": "Zn2GeO4", "space_group": "R-3", "property": "relaxed structure and ground state", "method": {"name": "PBEsol", "program": "VASP 6.6.1", "in_general": "The crystal is relaxed with density functional theory in VASP, a plane-wave PAW code, using PBEsol, a GGA functional, with spin. DFT starts from a learned potential's guess (PET-MAD or PET-OMat) where that lies near the starting structure, and from the starting structure too where the guess goes far. A few collinear magnetic orders are tried wherever a moment survives, and the relaxation keeps the starting symmetry unless such an order lowers it. All this is at 0 K, for perfectly ordered crystals, without zero-point energy, spin–orbit coupling, a Hubbard U or long-range dispersion forces. VASP gives the energies, forces and stresses, and our own optimiser moves the atoms and the cell, with the stress corrected for the finite cutoff."}, "structure": {"cell": {"a": 14.258, "c": 9.508}, "sites": [["Zn", "18f", 0.0216, 0.2119, 0.0843], ["Zn", "18f", 0.0249, 0.2154, 0.4172], ["Ge", "18f", 0.02, 0.2145, 0.7499], ["O", "18f", 0.0024, 0.3282, 0.7482], ["O", "18f", 0.085, 0.2093, 0.9045], ["O", "18f", 0.0882, 0.2105, 0.597], ["O", "18f", 0.1013, 0.2141, 0.2499]], "relaxed_in": "PBEsol", "starting_structure": "a measured one from the Crystallography Open Database", "before_relaxation": {"space_group": "R-3", "cell": {"a": 14.27, "c": 9.581}, "sites": [["Zn", "18f", 0.021, 0.215, 0.083], ["Zn", "18f", 0.021, 0.215, 0.417], ["Ge", "18f", 0.021, 0.215, 0.75], ["O", "18f", 0.001, 0.329, 0.75], ["O", "18f", 0.091, 0.221, 0.904], ["O", "18f", 0.091, 0.222, 0.597], ["O", "18f", 0.109, 0.223, 0.25]]}}, "values": {"volume_Å3_per_atom": 13.29, "density_g_per_cm3": 4.77, "formation_energy_eV_per_atom": -1.609, "band_gap_eV": 2.07, "least_direct_gap_eV": 2.07, "magnetic_order": "none"}, "measured": ["Measured at an unlisted temperature: a = 14.270 Å and c = 9.581 Å (Soviet Physics Crystallography 15, 387, 1970; COD 9014631). The relaxed volume is 0.9% smaller. In the measured cell, the relaxed fractional coordinates put every atom within 0.15 Å of its measured place."], "notes_on_the_results": {"notes": ["Relaxed Zn₂GeO₄: space group R-3, 42 atoms in the primitive cell, 13.29 Å³ per atom, 4.77 g/cm³", "Neighbours: Zn1 and Zn2 have 4 O at 1.93 to 1.98 Å [ZnO₄ tetrahedron, angles 102 to 117°]. Ge has 4 O (2 at 1.76 and 2 at 1.77 Å) [GeO₄ tetrahedron, angles 105 to 112°]. O1, O2, O3 and O4 have 1 Ge at 1.76 to 1.77 Å and 2 Zn at 1.93 to 1.98 Å. The shortest Zn–Ge distance is 3.16 Å and Zn–Zn 3.17 Å.", "DFT ends in this structure both from the starting structure and from a learned potential's guess.", "Formation energy: −1.609 eV per atom, from hcp Zn (space group P6_3/mmc), Ge (space group Fd-3m) and O₂ molecules.", "Magnetism: no moments survive from a start with parallel spins.", "Band gap (PBEsol): 2.07 eV, direct, at Γ."]}, "run_times": {"this_calculation": ["The learned potential PET-MAD, first guess at the structure, which DFT may not use (42 atoms): 16 s on 4 vCPUs (AMD EPYC).", "VASP, PBEsol single point, 3 runs (42 atoms): from 1.8 min (2×2×2 k-mesh, spin-polarised, light settings) to 6.4 min (54 k-points) on 32 vCPUs, summing to 10 min.", "The learned potential PET-OMat, finite-difference Hessian to precondition DFT's relaxation, 2 runs (42 atoms): 15 to 17 s each on 4 vCPUs (Intel Xeon).", "VASP, PBEsol relaxation, 2 runs (42 atoms, 2×2×2 k-mesh): 10 min (5 steps) and 16 min (8 steps) on 32 vCPUs (AMD EPYC).", "VASP, PBEsol single point with band energies (42 atoms, 3×3×3 k-mesh, bands at 50 k-points): 12 min on 32 vCPUs (AMD EPYC).", "Together these used 26 vCPU-hours."]}}